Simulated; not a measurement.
{"formula": "TlTi2F7", "space_group": "Cmmm", "property": "relaxed structure and formation energy", "method": {"name": "r²SCAN+U (U = 1.4 eV on Ti)", "program": "our DFT code", "known_error": "On oxides and halides with a U in our tests, it missed measured formation enthalpies by 0.03 eV per atom and volumes by 1% on average. Its competing phases and elements may have used any of our builds. Put on one zero, their energies agreed within 0.13 meV per atom in nine of ten, but about one magnetic run in fifty ended in another state."}, "notes": ["A learned potential took the relaxation's first steps, and DFT finished it. No distortion of lower symmetry was looked for, except any that an order of spins or orbitals brings, so the crystal may be unstable against one.", "The values with spin–orbit coupling rest on a further run, with no atom moved and the spins started along c. All the others leave it out. In our tests on six compounds, our DFT code and VASP differed by 0.01 eV per atom on average in the coupling's effect on the formation energy.", "The energies of the metals with a U, and of O₂, F₂ and Cl₂, each have a shift that is fitted to measured formation enthalpies.", "In our tests on fluorides of Cr and Co, the method favoured the metal's higher valence by about 0.2 eV per metal atom, which bears on the energy above the hull.", "A label such as F1 counts that element's sites, in the structure's order.", "The formation energy is relative to hcp Tl, Ti's fitted energy and F₂'s fitted energy.", "Our list of phases has no other structure of this formula, so none was compared.", "Its gap is called direct or indirect in the zone of the magnetic cell, which is twice as large as the crystal's primitive cell and folds its bands.", "In our tests on five chlorides and bromides, the gap in r²SCAN with a U was up to 1.5 eV too narrow. We have tested no fluoride, whose gap may be several eV too narrow.", "r²SCAN+U can choose the wrong magnetic order, or give one to a crystal that really has none.", "A U can give moments to a compound with one d electron that really has none, as it does the metal SrVO₃, and VO₂, whose ions really pair."], "caution": "Some of these results are doubtful; see the notes after them.", "values": {"formation_energy_eV_per_atom": -3.35, "energy_above_hull_meV_per_atom": 16, "band_gap_eV": 1.91, "gap_is_direct": true, "least_direct_gap_eV": 1.91, "density_g_per_cm3": 5.22, "volume_Å3_per_atom": 13.79, "magnetic_order": "antiferromagnetic", "kind_of_order_is_decided_in_this_method": true, "net_moment_μB_per_formula_unit": 0.0, "formation_energy_with_spin_orbit_eV_per_atom": -3.329, "band_gap_with_spin_orbit_eV": 1.91, "dimensions_of_bonding": 3, "is_polar": false, "nearest_neighbours_Å": {"Ti–F": 1.99, "Tl–F": 2.85}, "neighbours": {"Tl": "10 F (8 at 2.85 and 2 at 3.31 Å) [8 more F at 3.75 to 3.80 Å]", "Ti": "7 F at 1.99 to 2.14 Å [TiF₇ pentagonal bipyramid]", "F1": "2 Ti at 2.04 Å (180° apart)", "F2": "2 Ti at 2.01 Å (176° apart) and 1 Tl at 3.31 Å", "F3": "2 Ti at 1.99 and 2.14 Å (112° apart) and 2 Tl at 2.85 Å"}, "shortest_distances_of_other_pairs_Å": {"Ti–Ti": 3.43, "Tl–Ti": 3.93}, "lowest_mixture_of_other_formulas": [{"formula": "TlTiF4", "space_group": "C2/c", "share_of_atoms": 0.6, "formation_energy_eV_per_atom": -3.155, "structure_is_from": "our own calculations"}, {"formula": "TiF3", "space_group": "C2/c", "share_of_atoms": 0.4, "formation_energy_eV_per_atom": -3.682, "structure_is_from": "the Materials Project"}], "energy_above_that_mixture_meV_per_atom": 16}, "structure": {"cell": {"a": 6.331, "b": 10.829, "c": 4.022}, "sites": [["Tl", "2a", 0, 0, 0], ["Ti", "4j", 0, 0.3115, 0.5], ["F", "2c", 0.5, 0, 0.5], ["F", "4i", 0, 0.3052, 0], ["F", "8q", 0.1931, 0.1491, 0.5]], "relaxed_in": "r²SCAN+U (U = 1.4 eV on Ti)", "before_relaxation": {"source": "a calculated one from the Alexandria database", "space_group": "Cmmm", "cell": {"a": 6.461, "b": 10.768, "c": 4.017}, "sites": [["Tl", "2a", 0, 0, 0], ["Ti", "4j", 0, 0.3096, 0.5], ["F", "2c", 0.5, 0, 0.5], ["F", "4i", 0, 0.3067, 0], ["F", "8q", 0.1898, 0.1491, 0.5]]}}, "notes_on_the_results": {"notes": ["The hull is built from a list of measured and predicted phases of these elements, in the same method. Most of those were relaxed by a learned potential and then loosely by DFT, which in a few left the potential's cell as it was. Where a further search of such a phase's structure and magnetic order ended lower and lowers the hull, that result counts.", "Through its 10 F, Tl shares faces with 2 Tl and 4 Ti, and corners with 8 Ti. Through its 7 F, Ti shares faces with 2 Tl, edges with 2 Ti, and corners with 4 Tl and 3 Ti.", "Occupations of the d shells' natural orbitals, out of 1 for each spin, with U = 1.4 eV on Ti: Ti, majority 0.99, 0.18, 0.14, 0.13, 0.09 and minority 0.16, 0.14, 0.11, 0.08, 0.07.", "The electrons with a U may settle in several states, and this is the lowest that a search found in this cell."]}, "run_times": {"relaxation_and_ground_state": ["The learned potential PET-MAD, first guess at the structure, which DFT may not use (10 atoms): 10 s on 4 vCPUs (Intel Xeon).", "Our DFT code, r²SCAN+U single point, 19 runs: from 5 s (10 atoms, 72 k-points, light settings) to 26 s (20 atoms, 40 k-points, spin-polarised, light settings) on 4 vCPUs (Intel Xeon), summing to 4.0 min.", "Our DFT code, r²SCAN+U single point, 2 runs (20 atoms, 54 k-points, spin-polarised, light settings): 6 to 7 s each on 16 vCPUs.", "Our DFT code, r²SCAN+U search for the lowest filling of the orbitals, 2 runs (spin-polarised, light settings): 10 s (20 atoms, 16 k-points) and 2.3 min (10 atoms, 36 k-points) on 4 vCPUs (Intel Xeon).", "Our DFT code, r²SCAN+U relaxation, 3 runs (spin-polarised): from 11 s (20 atoms, 144 k-points, 5 steps) to 23 s (10 atoms, 288 k-points, 2 steps) on 16 vCPUs, summing to 52 s.", "Our DFT code, r²SCAN+U single point with band energies, 2 runs (20 atoms, 144 k-points, spin-polarised): 5 s (bands at 12 k-points) and 32 s (bands at 54 k-points) on 16 vCPUs.", "Our DFT code, r²SCAN+U single point with band energies (20 atoms, 24 k-points, bands at 10 k-points, spin-polarised): 14 s on 4 vCPUs (Intel Xeon).", "Our DFT code, r²SCAN+U+SOC single point with band energies (20 atoms, 24 k-points, bands at 10 k-points): 22 s on 16 vCPUs (Intel Xeon).", "Together these used 61 vCPU-minutes."]}}